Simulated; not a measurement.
{"formula": "CaIn6Sn", "space_group": "P4/mmm", "property": "relaxed structure and formation energy", "method": {"name": "r²SCAN", "program": "dft", "known_error": "On alloys and other crystals with few anions or none in our tests, it missed measured formation enthalpies by 0.05 eV per atom and volumes by 1.5% on average. Its competing phases and elements may have used any of our builds. Put on one zero, their energies agreed within 0.13 meV per atom in nine of ten, but about one magnetic run in fifty ended in another state."}, "notes": ["A learned potential took the relaxation's first steps, and DFT finished it. No distortion of lower symmetry was looked for, except any that an order of spins or orbitals brings, so the crystal may be unstable against one.", "The hull is built from a list of measured and predicted phases of these elements, in the same method. Most of those were relaxed by a learned potential and then loosely by DFT, which in a few left the potential's cell as it was.", "The states at the Fermi level are averaged over about 0.1 eV.", "A label such as In1 counts that element's sites, in the structure's order.", "The formation energy is relative to fcc Ca, tetragonal In and grey Sn.", "Our list of phases has no other structure of this formula, so none was compared.", "r²SCAN puts grey tin, the reference for Sn, about 0.1 eV per atom too far below white tin, the metal (against the real difference in Mehl et al., arXiv:2010.07168). So a metal's formation energy can be about 0.1 eV too high for each Sn atom, as our fit to measured intermetallics also finds, with a wide scatter. That changes its energy above the hull only where elemental Sn is a competing phase."], "structure": {"cell": {"a": 6.857, "c": 4.506}, "sites": [["Ca", "1a", 0, 0, 0], ["In", "2f", 0, 0.5, 0], ["In", "4k", 0.2556, 0.2556, 0.5], ["Sn", "1c", 0.5, 0.5, 0]], "relaxed_in": "r²SCAN", "before_relaxation": {"source": "a calculated one from the Alexandria database", "space_group": "P4/mmm", "cell": {"a": 7.096, "c": 4.374}, "sites": [["Ca", "1a", 0, 0, 0], ["In", "2f", 0, 0.5, 0], ["In", "4k", 0.2575, 0.2575, 0.5], ["Sn", "1c", 0.5, 0.5, 0]]}}, "values": {"formation_energy_eV_per_atom": -0.157, "energy_above_hull_meV_per_atom": 76, "cohesive_energy_eV_per_atom": 2.62, "band_gap_eV": 0.0, "states_at_fermi_level_per_eV_per_atom": 0.45, "unenhanced_sommerfeld_coefficient_mJ_per_K2_per_mol_of_atoms": 1.07, "density_g_per_cm3": 6.64, "volume_Å3_per_atom": 26.48, "magnetic_order": "none", "formation_energy_with_spin_orbit_eV_per_atom": -0.158, "band_gap_with_spin_orbit_eV": 0.0, "states_at_fermi_level_with_spin_orbit_per_eV_per_atom": 0.45, "dimensions_of_bonding": 3, "is_polar": false, "nearest_neighbours_Å": {"In–Sn": 3.27, "In–In": 3.31, "Ca–In": 3.35}, "neighbours": {"Ca": "12 In (8 at 3.35 and 4 at 3.43 Å) [cuboctahedron]", "In1": "8 In at 3.31 Å, 2 Ca at 3.43 Å and 2 Sn at 3.43 Å [cuboctahedron]", "In2": "2 Sn at 3.27 Å, 8 In (4 at 3.31, 2 at 3.35 and 2 at 3.51 Å) and 2 Ca at 3.35 Å", "Sn": "12 In (8 at 3.27 and 4 at 3.43 Å) [cuboctahedron]"}, "lowest_mixture_of_other_formulas": [{"formula": "In", "space_group": "Cmce", "share_of_atoms": 0.5, "formation_energy_eV_per_atom": -0.019, "lies_below_the_elements_reference": true, "structure_is_by_analogy": true}, {"formula": "CaIn2", "space_group": "P6_3/mmc", "share_of_atoms": 0.375, "formation_energy_eV_per_atom": -0.594, "structure_is_from": "the Materials Project"}, {"formula": "Sn", "share_of_atoms": 0.125}], "energy_above_that_mixture_meV_per_atom": 76}, "notes_on_the_results": {"notes": ["The values with spin–orbit coupling rest on a further run, with no atom moved. All the others leave it out. The coupling's change in the states at the Fermi level is only rough, above all near a band's edge, since its tetrahedra aren't corrected for the bands' curvature.", "No moments survive from a start with parallel spins."]}, "run_times": {"relaxation_and_ground_state": ["The learned potential PET-MAD, first guess at the structure, which DFT may not use (8 atoms): 17 s on 4 vCPUs (AMD EPYC).", "r²SCAN single point, 3 runs (8 atoms): from 7 s (144 k-points, light settings) to 13 s (48 k-points, spin-polarised) on 4 vCPUs (AMD EPYC), summing to 32 s.", "r²SCAN relaxation, 2 runs (8 atoms, 180 k-points, 4 steps): 19 to 20 s each on 4 vCPUs (AMD EPYC).", "r²SCAN relaxation (8 atoms, 400 k-points, 6 steps): 17 s on 16 vCPUs (AMD EPYC).", "r²SCAN single point with band energies (8 atoms, 192 k-points, bands at 128 k-points): 8 s on 16 vCPUs (AMD EPYC).", "r²SCAN single point with density of states (8 atoms, 108 k-points, 864-point k-mesh for the density of states): 21 s on 4 vCPUs (AMD EPYC).", "r²SCAN+SOC single point with density of states (8 atoms, 108 k-points, 864-point k-mesh for the density of states): 21 s on 16 vCPUs (AMD EPYC).", "Together these used 20 vCPU-minutes."]}}